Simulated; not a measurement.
{"formula": "La2Ag2O2TeS", "space_group": "P4mm", "property": "band gap", "method": {"name": "HSE06, without phonons or spin–orbit coupling, but for the values that name the coupling", "program": "dft", "known_error": "In our tests on 80 compounds of Cu or Ag, HSE06 missed the measured gap by 0.35 eV on average, and was usually too narrow."}, "notes": ["The change that spin–orbit coupling makes to the gap is from HSE06 made self-consistent with it."], "structure": {"cell": {"a": 4.154, "c": 9.546}, "sites": [["Ag", "2c", 0.5, 0, 0], ["La", "1a", 0, 0, 0.3389], ["La", "1b", 0.5, 0.5, 0.589], ["O", "2c", 0.5, 0, 0.4658], ["Te", "1a", 0, 0, 0.7891], ["S", "1b", 0.5, 0.5, 0.1791]], "relaxed_in": "r²SCAN", "starting_structure": "a calculated one from the Open Quantum Materials Database"}, "values": {"band_gap_eV": 1.97, "gap_type": "direct", "valence_top_at": "Γ", "conduction_bottom_at": "Γ", "least_direct_gap_eV": 1.97, "band_gap_with_spin_orbit_eV": 1.76, "least_direct_gap_with_spin_orbit_eV": 1.76}, "ground_state": {"method": "r²SCAN", "program": "dft", "energy_above_hull_meV_per_atom": 39, "band_gap_eV": 1.54, "band_gap_with_spin_orbit_eV": 1.37, "magnetic_order": "none"}, "run_times": {"this_property": ["HSE06 single point, 2 runs (8 atoms): 13 s (32 k-points) and 23 s (64 k-points) on 16 vCPUs (AMD EPYC).", "HSE06+SOC single point (8 atoms, 32 k-points): 78 s on 16 vCPUs (AMD EPYC).", "Together these used 30 vCPU-minutes."]}}